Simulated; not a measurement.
{"formula": "CdZnTe2", "space_group": "P3m1", "property": "point defect", "of": {"defect": "Cd on Zn's site"}, "method": {"name": "r²SCAN+rVV10 supercell at one k-point, searched from several starting structures in PBEsol, corrected for its size, and set against HSE06's band edges", "program": "VASP 6.6.1, with our DFT code for the band edges and the permittivity, and pydefect 0.10.1 for the correction"}, "notes": ["Charges from +2 to −2 were calculated, in a supercell of 48 atoms whose images lie 11.5 Å apart. There, at one mean-value k-point, away from Γ, VASP relaxed 15 defect structures with PBEsol, and then, with r²SCAN+rVV10, the best at each charge that the defect held. A relaxation stops, often at its first step in the second functional, once it is predicted to gain under 4 meV more in the first or 8 meV in the second, and that gain is counted. One that runs out of steps may have up to 50 meV left. The size correction (after Kumagai and Oba) uses a static permittivity of 10.1 to 10.5 by axis.", "An electron that might trap itself beside it wasn't sought. Only the nearest neighbours are listed, so longer bonds may be left out.", "The remaining notes are on the crystal's structure and ground state.", "The gap in r²SCAN+rVV10 is typically 20 to 30% too narrow, by our tests.", "With spin–orbit coupling a gap in r²SCAN+rVV10 is usually too narrow, so it needn't be nearer the real one than the gap without."], "values": {"host_band_gap_eV": 1.69, "stable_charges": [0], "transition_levels": [], "formation_energy_with_fermi_level_at_valence_band_top_eV": {"0": -0.09}, "formation_energy_with_fermi_level_in_mid_gap_eV": -0.09, "growth_for_these_energies": {"favours_the_defect": "most", "chemical_potentials_from_elements_at_0_K_eV": {"Cd": 0.0, "Zn": -0.04}, "in_equilibrium_with": ["the phases into which the crystal would decompose, in its place", "solid CdTe from the Materials Project", "solid ZnTe from the Materials Project"]}}, "structure": {"cell": {"a": 4.434, "c": 7.355}, "sites": [["Cd", "1a", 0, 0, 0], ["Zn", "1b", "1/3", "2/3", 0.4924], ["Te", "1a", 0, 0, 0.3819], ["Te", "1b", "1/3", "2/3", 0.8508]], "relaxed_in": "r²SCAN+rVV10", "starting_structure": "a calculated one from the Alexandria database"}, "ground_state": {"method": "r²SCAN+rVV10", "program": "our DFT code", "energy_above_hull_meV_per_atom": 25, "magnetic_order": "none"}, "notes_on_the_results": {"notes": ["Aligned by the mean electrostatic potential, HSE06's valence-band top lies 0.23 eV below r²SCAN+rVV10's, and its conduction-band bottom 0.22 eV above r²SCAN+rVV10's, whose gap is 1.24 eV with the supercell's settings. These values leave out spin–orbit coupling, which narrows the ground state's gap by 0.27 eV. Unless it is said below, a deep level stays put while those edges move, so its depth changes by that edge's shift.", "The defect is neutral at every Fermi level, with no level in the gap.", "At a charge of 0, it has 4 Te at 2.79 to 2.83 Å, where Zn had 4 Te at 2.64 to 2.69 Å.", "These energies put the crystal 25 meV per atom above its competing phases of other formulas, which is within the functional's error, so it is taken as level with them, which narrows the chemical potentials' range or fixes them.", "When neutral it costs about nothing, so it mixes freely with the host.", "The remaining notes are on the crystal's structure and ground state.", "Another structure of this formula, one from the Materials Project in space group I-42d, lies 22 meV per atom below the crystal."], "on_the_method": {"known_error": "This sort of defect wasn't checked systematically, but donors' levels deeper than 0.1 eV were 0.4 eV from measured ones on average, and anion vacancies' 0.6 eV; formation energies were 0.5 eV off for Schottky and Frenkel pairs, nearly all in halides, and a like calculation of neutral oxygen vacancies was 0.8 eV off."}}, "run_times": {"this_property": ["Our DFT code, r²SCAN single point, 2 runs (4 atoms): 3 s (75 k-points) and 6 s (375 k-points) on 4 vCPUs (AMD EPYC).", "Our DFT code, r²SCAN single point with band energies, 2 runs (4 atoms, 75 k-points): 4 s (bands at 7 k-points) and 7 s (bands at 68 k-points) on 4 vCPUs (AMD EPYC).", "Our DFT code, HSE06 single point (4 atoms, 144 k-points): 20 s on 16 vCPUs (AMD EPYC).", "Our DFT code, r²SCAN single point with band energies (4 atoms, 196 k-points, bands at 4 k-points): 6 s on 4 vCPUs (AMD EPYC).", "Our DFT code, r²SCAN DFPT Γ-point phonons, permittivity and Born charges with their ground state (4 atoms, 240 k-points, 756-point k-mesh for the density and further k-points of its own for the field's response): 38 s on 16 vCPUs (AMD EPYC).", "pydefect, finite-size charge corrections, 12 runs: 2 to 3 s each on 4 vCPUs (AMD EPYC), summing to 25 s.", "Its runs, timed or not, include those on the perfect crystal, and any on an element, but not those behind its hull of competing phases."]}}